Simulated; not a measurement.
{"formula": "Cs5InCl6", "space_group": "C2/m", "property": "electric field gradients and quadrupole couplings", "method": {"name": "r²SCAN+rVV10", "program": "dft", "known_error": "In our tests on 74 crystals, 83 quadrupole couplings of various elements lay typically 10% from the measured ones, and within 25% four times in five, though small ones can be far off."}, "notes": ["The gradients are for atoms at rest. Vzz is the tensor's principal value of largest size. A coupling is the size of eQVzz/h, for the isotope's tabulated quadrupole moment Q (Stone, IAEA, INDC(NDS)-0833, 2021). A site's number counts its element's sites in the structure's order.", "Spin–orbit coupling is left out, which can move the gradients at and beside In. In our tests it moved some heavy elements' by next to nothing, and Bi's in Bi₂Se₃ by over half.", "The remaining notes are on the crystal's structure and ground state.", "The gap of a halide in r²SCAN+rVV10 is typically 25 to 35% too narrow, by our tests."], "structure": {"cell": {"a": 8.357, "b": 14.467, "c": 8.351, "beta": 109.53}, "sites": [["Cs", "2a", 0, 0, 0], ["Cs", "4g", 0, 0.3301, 0], ["Cs", "4h", 0, 0.1656, 0.5], ["In", "2d", 0, 0.5, 0.5], ["Cl", "4i", 0.2641, 0, 0.7441], ["Cl", "8j", 0.2387, 0.341, 0.7403]], "relaxed_in": "r²SCAN+rVV10", "starting_structure": "a calculated one from the Alexandria database"}, "values": {"sites": {"Cs1": {"Vzz_1e21_V_per_m2": -4.72, "asymmetry": 0.48, "isotope": "133Cs", "quadrupole_coupling_size_MHz": 0.391, "highest_NQR_line_MHz": 0.082}, "Cs2": {"Vzz_1e21_V_per_m2": -2.56, "asymmetry": 0.59, "isotope": "133Cs", "quadrupole_coupling_size_MHz": 0.212, "highest_NQR_line_MHz": 0.044}, "Cs3": {"Vzz_1e21_V_per_m2": 2.61, "asymmetry": 0.11, "isotope": "133Cs", "quadrupole_coupling_size_MHz": 0.217, "highest_NQR_line_MHz": 0.046}, "In": {"Vzz_1e21_V_per_m2": 0.196, "asymmetry": 0.52, "isotope": "115In", "quadrupole_coupling_size_MHz": 3.65, "highest_NQR_line_MHz": 0.595}, "Cl1": {"Vzz_1e21_V_per_m2": 1.98, "asymmetry": 0.16, "Vzz_axis": "along its bonds to Cs and In", "isotope": "35Cl", "quadrupole_coupling_size_MHz": 3.91, "highest_NQR_line_MHz": 1.96}, "Cl2": {"Vzz_1e21_V_per_m2": 1.98, "asymmetry": 0.09, "Vzz_axis": "along its bonds to Cs and In", "isotope": "35Cl", "quadrupole_coupling_size_MHz": 3.91, "highest_NQR_line_MHz": 1.96}}}, "ground_state": {"method": "r²SCAN+rVV10", "program": "dft", "energy_above_hull_meV_per_atom": 73, "magnetic_order": "none"}, "notes_on_the_results": {"notes": ["By Löwdin's projections, Cl1's p orbital along the axis of Vzz holds 1.81 electrons, and the two across it 1.83 each on average; Cl2's p orbital along the axis of Vzz holds 1.81 electrons, and the two across it 1.83 each on average. These counts move charge from anions to cations, so they compare only between sites with like neighbours, and to about 0.03 electron. In our tests an imbalance of under 0.2 electron followed the gradient poorly."]}, "run_times": {"this_property": ["r²SCAN+rVV10 single point with electric field gradients (12 atoms, 100 k-points): 11 s on 16 vCPUs (Intel Xeon).", "r²SCAN+rVV10 single point (12 atoms, 100 k-points): 13 s on 16 vCPUs (Intel Xeon).", "Together these used 6.4 vCPU-minutes."]}}